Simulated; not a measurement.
{"pair": "Mg–Al", "atomic_numbers": [12, 13], "series": ["Short-range repulsion between Mg and another atom", "Short-range repulsion between Al and another atom"], "about": "The energy of two neutral atoms as they're pushed together, over that of the separate atoms in the same method. It sets how an ion scatters and slows in plasma etching, sputtering and implantation. Each value is that of the lowest electronic state found with the nuclei at rest. A real collision can be too fast to stay in that state, and can eject electrons, and in a solid the neighbours change the last few eV.", "method": "All-electron calculations in PySCF, spin-unrestricted, with scalar relativity (spin-free X2C), Gaussian nuclei, density fitting and no spin–orbit coupling. The basis is Dyall's uncontracted all-electron triple-zeta one, to which we added even-tempered diffuse functions, and d and f functions in its gaps. It has no counterpoise correction. Of the functionals, r²SCAN is the main one, and only ωB97M-V has a term for dispersion.", "search": "At each distance r²SCAN searched the spins and the numbers of filled σ, π, δ and φ orbitals, in the like double-zeta basis, with real orbitals and the symmetry C2v. It moved one electron at a time, tried the neighbouring distances' configurations and orbitals, and tried opposite spins on the two atoms. The other methods ranked up to twelve of its configurations within 2 eV of its lowest, in that basis. Its own lowest few and each of theirs were then run in the triple-zeta basis, where each method gives its lowest. They all start from r²SCAN's orbitals, so they can miss a state that it puts higher or lacks, as where Hartree–Fock would part the two spins further, or slide into another of the same symmetry. No solution's stability was tested, so one may be a saddle point, and too high. For each free atom, up to eight within 2 eV were run in every method. A d-block atom was also run from every high-spin filling of its s and d orbitals, and of their hybrids. Under about 100 eV, Hartree–Fock then made a like search of its own for the pair, and gives the lower of its two results. MP2 and CCSD(T) weren't run on that search's states.", "correlated_methods": "CCSD(T) is unrestricted MP2 in the triple-zeta basis, plus the difference between CCSD(T) and MP2 in the double-zeta one, without its highest empty orbitals. For the pair it's the lowest over the configurations that are lowest in r²SCAN, ωB97M-V or MP2. A run with an amplitude over 0.6 has broken down, and isn't counted, for the pair or for an atom. CCSD(T) also needs the same Hartree–Fock determinant in both bases. So under 100 eV it isn't given where a jump in the difference between their MP2 correlation energies suggests otherwise, as at about 0.2% of points. MP2 and CCSD(T) correlate all 25 electrons.", "formulas": "ZBL, Kr–C and Molière aren't calculations of this pair. They're the general screened Coulomb formulas that simulators of sputtering and implantation use, with the last two on Firsov's screening length, as in SDTrimSP's manual (Mutzke et al., report IPP 2019-02).", "numerical_checks": "A sample of 89 pairs was searched again, about twice as widely. Atoms with open d shells are the hardest to search, and there is one such atom in 39 of those pairs, and two in 14. Of the sample's 1845 distances, the second search was over 0.05 eV lower at 5 (at worst by 0.08 eV, for Mg–La at 2.2 Å, or 4% of its energy of 2.11 eV), and the first at 4 (at worst by 0.12 eV, for Br–Zr at 2 Å, or 7.1% of its energy of -1.67 eV). At 24 test geometries of 12 pairs, a much finer grid, exact integrals on the same density, and dropping fewer nearly dependent functions each moved r²SCAN's repulsion by at most 0.004 eV, and at most 0.7%.", "lab_check": "This sort of pair hasn't been checked against measurements, which we have only for pairs of noble gases. Pairs of noble gases missed our check against 26 curves of 14 pairs, which were fitted to the scattering of fast beams between 1954 and 1974, and mostly come from one review (Leonas, Sov. Phys. Usp. 15, 266 (1973)). At the middles of those curves, from 0.4 to 78 eV, r²SCAN's closest approach is off by a mean 5.4% (the mark was 5%, the signed mean is +3.7% and the worst 13%), CCSD(T)'s by 5.4% and the ZBL formula's by 9.7%. In its changes between pairs, of a mean 0.61 Å, r²SCAN is off by 21% (the mark was a third), with the right sign in 219 of the 222 over 0.1 Å.", "free_atoms_in_r²SCAN": {"Mg": {"spin": 0, "highest_filled_level_eV": -4.82}, "Al": {"spin": 1, "highest_filled_level_eV": -3.33}}, "energies_eV": [{"distance_Å": 0.1, "r²SCAN": 11597.5, "LDA": 11585.7, "PBE0": 11596.9, "ωB97M-V": 11600.4, "Hartree–Fock": 11609.5, "MP2": 11599.1, "CCSD(T)": 11600.7, "ZBL": 11107.0, "Kr–C": 11565.3, "Molière": 11039.7}, {"distance_Å": 0.125, "r²SCAN": 8145.6, "LDA": 8133.5, "PBE0": 8144.7, "ωB97M-V": 8148.0, "Hartree–Fock": 8156.9, "MP2": 8147.2, "CCSD(T)": 8148.7, "ZBL": 7731.0, "Kr–C": 8079.6, "Molière": 7727.7}, {"distance_Å": 0.15, "r²SCAN": 6019.2, "LDA": 6007.3, "PBE0": 6018.4, "ωB97M-V": 6021.5, "Hartree–Fock": 6030.2, "MP2": 6021.4, "CCSD(T)": 6022.7, "ZBL": 5647.8, "Kr–C": 5931.5, "Molière": 5681.3}, {"distance_Å": 0.2, "r²SCAN": 3579.1, "LDA": 3569.3, "PBE0": 3578.6, "ωB97M-V": 3581.2, "Hartree–Fock": 3588.4, "MP2": 3581.7, "CCSD(T)": 3582.5, "ZBL": 3309.4, "Kr–C": 3524.9, "Molière": 3388.8}, {"distance_Å": 0.25, "r²SCAN": 2263.0, "LDA": 2255.2, "PBE0": 2262.4, "ωB97M-V": 2264.5, "Hartree–Fock": 2269.5, "MP2": 2264.5, "CCSD(T)": 2265.1, "ZBL": 2102.6, "Kr–C": 2280.7, "Molière": 2211.1}, {"distance_Å": 0.3, "r²SCAN": 1499.8, "LDA": 1493.3, "PBE0": 1499.1, "ωB97M-V": 1500.9, "Hartree–Fock": 1504.4, "MP2": 1500.4, "CCSD(T)": 1500.9, "ZBL": 1409.7, "Kr–C": 1559.5, "Molière": 1534.5}, {"distance_Å": 0.35, "r²SCAN": 1039.5, "LDA": 1033.9, "PBE0": 1038.8, "ωB97M-V": 1040.4, "Hartree–Fock": 1043.1, "MP2": 1039.9, "CCSD(T)": 1040.2, "ZBL": 983.2, "Kr–C": 1108.5, "Molière": 1113.8}, {"distance_Å": 0.4, "r²SCAN": 752.5, "LDA": 747.5, "PBE0": 751.8, "ωB97M-V": 753.2, "Hartree–Fock": 755.6, "MP2": 752.8, "CCSD(T)": 753.0, "ZBL": 707.0, "Kr–C": 811.0, "Molière": 836.1}, {"distance_Å": 0.45, "r²SCAN": 568.3, "LDA": 563.6, "PBE0": 567.6, "ωB97M-V": 568.9, "Hartree–Fock": 571.3, "MP2": 568.6, "CCSD(T)": 568.8, "ZBL": 521.2, "Kr–C": 606.9, "Molière": 643.8}, {"distance_Å": 0.5, "r²SCAN": 446.9, "LDA": 442.4, "PBE0": 446.2, "ωB97M-V": 447.3, "Hartree–Fock": 449.9, "MP2": 447.2, "CCSD(T)": 447.4, "ZBL": 392.2, "Kr–C": 462.6, "Molière": 505.6}, {"distance_Å": 0.6, "r²SCAN": 281.9, "LDA": 278.4, "PBE0": 281.6, "ωB97M-V": 282.3, "Hartree–Fock": 285.5, "MP2": 282.6, "CCSD(T)": 282.7, "ZBL": 233.3, "Kr–C": 280.7, "Molière": 325.4}, {"distance_Å": 0.7, "r²SCAN": 165.5, "LDA": 163.5, "PBE0": 165.5, "ωB97M-V": 166.3, "Hartree–Fock": 167.2, "MP2": 165.6, "CCSD(T)": 165.8, "ZBL": 146.0, "Kr–C": 178.4, "Molière": 217.9}, {"distance_Å": 0.8, "r²SCAN": 100.3, "LDA": 98.86, "PBE0": 100.4, "ωB97M-V": 101.2, "Hartree–Fock": 101.6, "MP2": 100.3, "CCSD(T)": 100.6, "ZBL": 94.91, "Kr–C": 117.5, "Molière": 149.7}, {"distance_Å": 0.9, "r²SCAN": 63.74, "LDA": 62.74, "PBE0": 64.02, "ωB97M-V": 64.66, "Hartree–Fock": 64.89, "MP2": 63.86, "CCSD(T)": 64.08, "ZBL": 63.54, "Kr–C": 79.72, "Molière": 104.8}, {"distance_Å": 1.0, "r²SCAN": 42.62, "LDA": 41.9, "PBE0": 42.96, "ωB97M-V": 43.54, "Hartree–Fock": 43.71, "MP2": 42.82, "CCSD(T)": 43.02, "ZBL": 43.55, "Kr–C": 55.34, "Molière": 74.43}, {"distance_Å": 1.1, "r²SCAN": 29.86, "LDA": 29.32, "PBE0": 30.21, "ωB97M-V": 30.75, "Hartree–Fock": 30.92, "MP2": 30.12, "CCSD(T)": 30.3, "ZBL": 30.42, "Kr–C": 39.15, "Molière": 53.41}, {"distance_Å": 1.2, "r²SCAN": 21.7, "LDA": 21.3, "PBE0": 22.06, "ωB97M-V": 22.57, "Hartree–Fock": 22.73, "MP2": 22.01, "CCSD(T)": 22.19, "ZBL": 21.61, "Kr–C": 28.13, "Molière": 38.66}, {"distance_Å": 1.3, "r²SCAN": 16.16, "LDA": 15.84, "PBE0": 16.5, "ωB97M-V": 17.0, "Hartree–Fock": 17.17, "MP2": 16.49, "CCSD(T)": 16.67, "ZBL": 15.56, "Kr–C": 20.47, "Molière": 28.18}, {"distance_Å": 1.4, "r²SCAN": 12.17, "LDA": 11.91, "PBE0": 12.48, "ωB97M-V": 12.98, "Hartree–Fock": 13.14, "MP2": 12.51, "CCSD(T)": 12.69, "ZBL": 11.36, "Kr–C": 15.05, "Molière": 20.67}, {"distance_Å": 1.5, "r²SCAN": 9.15, "LDA": 8.932, "PBE0": 9.435, "ωB97M-V": 9.947, "Hartree–Fock": 10.08, "MP2": 9.485, "CCSD(T)": 9.678, "ZBL": 8.383, "Kr–C": 11.17, "Molière": 15.24}, {"distance_Å": 1.6, "r²SCAN": 6.811, "LDA": 6.631, "PBE0": 7.076, "ωB97M-V": 7.6, "Hartree–Fock": 7.699, "MP2": 7.149, "CCSD(T)": 7.343, "ZBL": 6.256, "Kr–C": 8.341, "Molière": 11.28}, {"distance_Å": 1.8, "r²SCAN": 3.574, "LDA": 3.496, "PBE0": 3.836, "ωB97M-V": 4.391, "Hartree–Fock": 4.367, "MP2": 3.967, "CCSD(T)": 4.139, "ZBL": 3.588, "Kr–C": 4.734, "Molière": 6.257}, {"distance_Å": 2.0, "r²SCAN": 1.719, "LDA": 1.475, "PBE0": 1.939, "ωB97M-V": 2.217, "Hartree–Fock": 2.436, "MP2": 2.093, "CCSD(T)": 2.058, "ZBL": 2.131, "Kr–C": 2.734, "Molière": 3.514}, {"distance_Å": 2.2, "r²SCAN": 0.527, "LDA": 0.245, "PBE0": 0.633, "ωB97M-V": 0.927, "Hartree–Fock": 1.301, "MP2": 0.798, "CCSD(T)": 0.767, "ZBL": 1.305, "Kr–C": 1.599, "Molière": 1.993}, {"distance_Å": 2.4, "r²SCAN": -0.164, "LDA": -0.384, "PBE0": -0.053, "ωB97M-V": 0.239, "Hartree–Fock": 0.556, "MP2": 0.129, "CCSD(T)": 0.098, "ZBL": 0.821, "Kr–C": 0.945, "Molière": 1.14}, {"distance_Å": 2.6, "r²SCAN": -0.477, "LDA": -0.656, "PBE0": -0.368, "ωB97M-V": -0.095, "Hartree–Fock": 0.207, "MP2": -0.17, "CCSD(T)": -0.205, "ZBL": 0.528, "Kr–C": 0.563, "Molière": 0.656}], "closest_approach": {"about": "The turning point of a head-on collision with that energy in the centre-of-mass frame, by interpolating each method's energies.", "values": [{"energy_eV": 1, "distance_Å": {"r²SCAN": 2.108, "LDA": 2.064, "PBE0": 2.131, "ωB97M-V": 2.185, "Hartree–Fock": 2.267, "MP2": 2.16, "CCSD(T)": 2.154, "ZBL": 2.314, "Kr–C": 2.378, "Molière": 2.447}, "formulas'_errors_in_%_of_r²SCAN's_distance": {"ZBL": 9.7, "Kr–C": 12.8, "Molière": 16.1}, "of_the_methods_but_Hartree–Fock": {"spread_in_%_of_r²SCAN's_distance": 5.7, "against_ZBL": "all stop the atoms closer together"}}, {"energy_eV": 3, "distance_Å": {"r²SCAN": 1.852, "LDA": 1.841, "PBE0": 1.878, "ωB97M-V": 1.917, "Hartree–Fock": 1.93, "MP2": 1.893, "CCSD(T)": 1.898, "ZBL": 1.867, "Kr–C": 1.966, "Molière": 2.055}, "formulas'_errors_in_%_of_r²SCAN's_distance": {"ZBL": 0.8, "Kr–C": 6.2, "Molière": 11.0}, "of_the_methods_but_Hartree–Fock": {"spread_in_%_of_r²SCAN's_distance": 4.1, "against_ZBL": "they disagree on the sign"}}, {"energy_eV": 10, "distance_Å": {"r²SCAN": 1.469, "LDA": 1.461, "PBE0": 1.479, "ωB97M-V": 1.498, "Hartree–Fock": 1.503, "MP2": 1.481, "CCSD(T)": 1.488, "ZBL": 1.441, "Kr–C": 1.538, "Molière": 1.641}, "formulas'_errors_in_%_of_r²SCAN's_distance": {"ZBL": -1.9, "Kr–C": 4.7, "Molière": 11.7}, "of_the_methods_but_Hartree–Fock": {"spread_in_%_of_r²SCAN's_distance": 2.5, "against_ZBL": "all stop the atoms farther apart"}}, {"energy_eV": 30, "distance_Å": {"r²SCAN": 1.099, "LDA": 1.093, "PBE0": 1.102, "ωB97M-V": 1.108, "Hartree–Fock": 1.109, "MP2": 1.101, "CCSD(T)": 1.103, "ZBL": 1.104, "Kr–C": 1.18, "Molière": 1.28}, "formulas'_errors_in_%_of_r²SCAN's_distance": {"ZBL": 0.5, "Kr–C": 7.4, "Molière": 16.5}, "of_the_methods_but_Hartree–Fock": {"spread_in_%_of_r²SCAN's_distance": 1.3, "against_ZBL": "they disagree on the sign"}}, {"energy_eV": 100, "distance_Å": {"r²SCAN": 0.801, "LDA": 0.798, "PBE0": 0.801, "ωB97M-V": 0.802, "Hartree–Fock": 0.803, "MP2": 0.801, "CCSD(T)": 0.801, "ZBL": 0.787, "Kr–C": 0.841, "Molière": 0.914}, "formulas'_errors_in_%_of_r²SCAN's_distance": {"ZBL": -1.6, "Kr–C": 5.0, "Molière": 14.1}, "of_the_methods_but_Hartree–Fock": {"spread_in_%_of_r²SCAN's_distance": 0.6, "against_ZBL": "all stop the atoms farther apart"}}, {"energy_eV": 300, "distance_Å": {"r²SCAN": 0.587, "LDA": 0.584, "PBE0": 0.587, "ωB97M-V": 0.587, "Hartree–Fock": 0.59, "MP2": 0.588, "CCSD(T)": 0.588, "ZBL": 0.55, "Kr–C": 0.586, "Molière": 0.62}, "formulas'_errors_in_%_of_r²SCAN's_distance": {"ZBL": -6.3, "Kr–C": -0.2, "Molière": 5.5}, "of_the_methods_but_Hartree–Fock": {"spread_in_%_of_r²SCAN's_distance": 0.5, "against_ZBL": "all stop the atoms farther apart"}}, {"energy_eV": 1000, "distance_Å": {"r²SCAN": 0.3557, "LDA": 0.3549, "PBE0": 0.3556, "ωB97M-V": 0.3558, "Hartree–Fock": 0.3562, "MP2": 0.3557, "CCSD(T)": 0.3558, "ZBL": 0.3475, "Kr–C": 0.366, "Molière": 0.3682}, "formulas'_errors_in_%_of_r²SCAN's_distance": {"ZBL": -2.3, "Kr–C": 2.9, "Molière": 3.5}, "of_the_methods_but_Hartree–Fock": {"spread_in_%_of_r²SCAN's_distance": 0.3, "against_ZBL": "all stop the atoms farther apart"}}, {"energy_eV": 3000, "distance_Å": {"r²SCAN": 0.2186, "LDA": 0.2183, "PBE0": 0.2186, "ωB97M-V": 0.2187, "Hartree–Fock": 0.2189, "MP2": 0.2187, "CCSD(T)": 0.2187, "ZBL": 0.2102, "Kr–C": 0.2176, "Molière": 0.2134}, "formulas'_errors_in_%_of_r²SCAN's_distance": {"ZBL": -3.8, "Kr–C": -0.4, "Molière": -2.4}, "of_the_methods_but_Hartree–Fock": {"spread_in_%_of_r²SCAN's_distance": 0.2, "against_ZBL": "all stop the atoms farther apart"}}]}, "momentum_transfer_cross_section": {"about": "The classical scattering integral of 1 − cos θ over the impact area, at that energy in the centre-of-mass frame, by our own quadrature. A calculated curve counts only where it's positive, so the pair's attraction is left out. The nuclear stopping is the energy that the moving atom loses to one at rest, integrated over the impact area, and so is that area times half its loss in a head-on collision. It's for the elements' mean masses, and leaves out electronic stopping.", "values": [{"energy_eV": 100, "area_Å²": {"r²SCAN": 2.45, "LDA": 2.43, "PBE0": 2.46, "ωB97M-V": 2.47, "Hartree–Fock": 2.47, "MP2": 2.45, "CCSD(T)": 2.46, "ZBL": 2.43, "Kr–C": 2.78, "Molière": 3.3}, "formulas'_errors_in_%_of_r²SCAN's_area": {"ZBL": -0.8, "Kr–C": 13.4, "Molière": 34.6}, "nuclear_stopping": {"Mg on Al": {"energy_in_the_laboratory_eV": 190, "eV_Å²": {"r²SCAN": 232.0, "ZBL": 230.0}}, "Al on Mg": {"energy_in_the_laboratory_eV": 211, "eV_Å²": {"r²SCAN": 258.0, "ZBL": 256.0}}}}, {"energy_eV": 300, "area_Å²": {"r²SCAN": 1.36, "LDA": 1.35, "PBE0": 1.35, "ωB97M-V": 1.36, "Hartree–Fock": 1.36, "MP2": 1.36, "CCSD(T)": 1.36, "ZBL": 1.24, "Kr–C": 1.41, "Molière": 1.63}, "formulas'_errors_in_%_of_r²SCAN's_area": {"ZBL": -8.5, "Kr–C": 4.2, "Molière": 20.4}, "nuclear_stopping": {"Mg on Al": {"energy_in_the_laboratory_eV": 570, "eV_Å²": {"r²SCAN": 385.0, "ZBL": 353.0}}, "Al on Mg": {"energy_in_the_laboratory_eV": 633, "eV_Å²": {"r²SCAN": 428.0, "ZBL": 392.0}}}}, {"energy_eV": 1000, "area_Å²": {"r²SCAN": 0.569, "LDA": 0.565, "PBE0": 0.568, "ωB97M-V": 0.569, "Hartree–Fock": 0.571, "MP2": 0.569, "CCSD(T)": 0.569, "ZBL": 0.527, "Kr–C": 0.592, "Molière": 0.629}, "formulas'_errors_in_%_of_r²SCAN's_area": {"ZBL": -7.3, "Kr–C": 4.2, "Molière": 10.6}, "nuclear_stopping": {"Mg on Al": {"energy_in_the_laboratory_eV": 1901, "eV_Å²": {"r²SCAN": 539.0, "ZBL": 500.0}}, "Al on Mg": {"energy_in_the_laboratory_eV": 2110, "eV_Å²": {"r²SCAN": 598.0, "ZBL": 555.0}}}}, {"energy_eV": 3000, "area_Å²": {"r²SCAN": 0.225, "LDA": 0.224, "PBE0": 0.224, "ωB97M-V": 0.225, "Hartree–Fock": 0.225, "MP2": 0.225, "CCSD(T)": 0.225, "ZBL": 0.21, "Kr–C": 0.23, "Molière": 0.227}, "formulas'_errors_in_%_of_r²SCAN's_area": {"ZBL": -6.3, "Kr–C": 2.4, "Molière": 1.2}, "nuclear_stopping": {"Mg on Al": {"energy_in_the_laboratory_eV": 5702, "eV_Å²": {"r²SCAN": 639.0, "ZBL": 598.0}}, "Al on Mg": {"energy_in_the_laboratory_eV": 6330, "eV_Å²": {"r²SCAN": 709.0, "ZBL": 664.0}}}}]}, "electronic_states": {"about": "In r²SCAN. The screening is the energy as a share of the bare nuclei's repulsion. The spin is the excess of electrons with one spin over those with the other, or 2S. Where S² is well over S(S + 1), the determinant mixes several spin states, and its spin needn't be the true ground state's. Other methods' spins are given where their lowest configuration's differs. A dipole is positive if the second atom's end is. The next configuration's energy is over the lowest's, and is given only where one that was run lies within 1 eV. It has to differ in its numbers of σ, π, δ or φ electrons, or of doubly filled orbitals.", "values": [{"distance_Å": 0.1, "screening": 0.516, "electrons": "13 σ, 12 π", "spin": 1, "S²": 0.75, "highest_filled_level_eV": -2.48, "dipole_D": 0.91, "starts_tried": 5}, {"distance_Å": 0.125, "screening": 0.453, "electrons": "13 σ, 12 π", "spin": 1, "S²": 0.75, "highest_filled_level_eV": -2.63, "dipole_D": 0.82, "starts_tried": 6}, {"distance_Å": 0.15, "screening": 0.402, "electrons": "13 σ, 12 π", "spin": 1, "S²": 0.75, "highest_filled_level_eV": -2.89, "dipole_D": 0.71, "starts_tried": 6}, {"distance_Å": 0.2, "screening": 0.319, "electrons": "13 σ, 12 π", "spin": 1, "S²": 0.75, "highest_filled_level_eV": -3.55, "dipole_D": 0.53, "starts_tried": 6}, {"distance_Å": 0.25, "screening": 0.252, "electrons": "13 σ, 12 π", "spin": 1, "S²": 0.76, "highest_filled_level_eV": -4.22, "dipole_D": 0.44, "starts_tried": 5}, {"distance_Å": 0.3, "screening": 0.2, "electrons": "13 σ, 12 π", "spin": 1, "S²": 0.76, "highest_filled_level_eV": -4.8, "dipole_D": 0.41, "starts_tried": 5}, {"distance_Å": 0.35, "screening": 0.162, "electrons": "13 σ, 12 π", "spin": 1, "S²": 0.76, "highest_filled_level_eV": -5.25, "dipole_D": 0.38, "starts_tried": 5}, {"distance_Å": 0.4, "screening": 0.134, "electrons": "13 σ, 12 π", "spin": 1, "S²": 0.76, "highest_filled_level_eV": -5.61, "dipole_D": 0.3, "starts_tried": 5}, {"distance_Å": 0.45, "screening": 0.114, "electrons": "13 σ, 12 π", "spin": 1, "S²": 0.76, "highest_filled_level_eV": -5.94, "dipole_D": 0.16, "starts_tried": 7}, {"distance_Å": 0.5, "screening": 0.0995, "electrons": "13 σ, 12 π", "spin": 1, "S²": 0.76, "highest_filled_level_eV": -6.37, "dipole_D": 0.08, "starts_tried": 7}, {"distance_Å": 0.6, "screening": 0.0753, "electrons": "14 σ, 11 π", "spin": 1, "S²": 0.77, "highest_filled_level_eV": -4.92, "dipole_D": -0.57, "starts_tried": 10}, {"distance_Å": 0.7, "screening": 0.0516, "electrons": "15 σ, 10 π", "spin": 3, "S²": 3.75, "highest_filled_level_eV": -4.81, "dipole_D": -0.48, "spin_in_other_methods": {"ωB97M-V": 1}, "next_configuration_eV": 0.32, "starts_tried": 11}, {"distance_Å": 0.8, "screening": 0.0357, "electrons": "15 σ, 10 π", "spin": 3, "S²": 3.75, "highest_filled_level_eV": -4.99, "dipole_D": -0.55, "next_configuration_eV": 0.72, "starts_tried": 11}, {"distance_Å": 0.9, "screening": 0.0255, "electrons": "15 σ, 10 π", "spin": 3, "S²": 3.75, "highest_filled_level_eV": -5.04, "dipole_D": -0.61, "next_configuration_eV": 0.9, "starts_tried": 11}, {"distance_Å": 1.0, "screening": 0.019, "electrons": "15 σ, 10 π", "spin": 3, "S²": 3.75, "highest_filled_level_eV": -5.04, "dipole_D": -0.67, "next_configuration_eV": 0.98, "starts_tried": 11}, {"distance_Å": 1.1, "screening": 0.0146, "electrons": "15 σ, 10 π", "spin": 3, "S²": 3.75, "highest_filled_level_eV": -5.02, "dipole_D": -0.74, "starts_tried": 11}, {"distance_Å": 1.2, "screening": 0.0116, "electrons": "15 σ, 10 π", "spin": 3, "S²": 3.75, "highest_filled_level_eV": -4.99, "dipole_D": -0.81, "starts_tried": 11}, {"distance_Å": 1.3, "screening": 0.00935, "electrons": "15 σ, 10 π", "spin": 3, "S²": 3.75, "highest_filled_level_eV": -4.99, "dipole_D": -0.89, "starts_tried": 12}, {"distance_Å": 1.4, "screening": 0.00758, "electrons": "15 σ, 10 π", "spin": 3, "S²": 3.75, "highest_filled_level_eV": -4.99, "dipole_D": -1.0, "starts_tried": 13}, {"distance_Å": 1.5, "screening": 0.00611, "electrons": "15 σ, 10 π", "spin": 3, "S²": 3.75, "highest_filled_level_eV": -4.96, "dipole_D": -1.14, "starts_tried": 13}, {"distance_Å": 1.6, "screening": 0.00485, "electrons": "15 σ, 10 π", "spin": 3, "S²": 3.75, "highest_filled_level_eV": -4.77, "dipole_D": -1.3, "starts_tried": 13}, {"distance_Å": 1.8, "screening": 0.00286, "electrons": "15 σ, 10 π", "spin": 3, "S²": 3.76, "highest_filled_level_eV": -4.41, "dipole_D": -1.63, "next_configuration_eV": 0.59, "starts_tried": 14}, {"distance_Å": 2.0, "screening": 0.00153, "electrons": "15 σ, 10 π", "spin": 3, "S²": 3.76, "highest_filled_level_eV": -4.14, "dipole_D": -1.93, "spin_in_other_methods": {"LDA": 1, "PBE0": 1, "ωB97M-V": 1, "MP2": 1, "CCSD(T)": 1}, "next_configuration_eV": 0.13, "starts_tried": 15}, {"distance_Å": 2.2, "screening": 0.000516, "electrons": "16 σ, 9 π", "spin": 1, "S²": 0.82, "highest_filled_level_eV": -4.03, "dipole_D": -1.28, "next_configuration_eV": 0.27, "starts_tried": 14}, {"distance_Å": 2.4, "screening": -0.000175, "electrons": "16 σ, 9 π", "spin": 1, "S²": 0.82, "highest_filled_level_eV": -3.81, "dipole_D": -1.38, "next_configuration_eV": 0.63, "starts_tried": 13}, {"distance_Å": 2.6, "screening": -0.000552, "electrons": "16 σ, 9 π", "spin": 1, "S²": 0.82, "highest_filled_level_eV": -3.63, "dipole_D": -1.42, "next_configuration_eV": 0.68, "starts_tried": 13}]}, "convergence_with_the_basis": [{"distance_Å": 0.2, "r²SCAN_eV": {"double_zeta": 3610.0, "triple_zeta": 3579.1, "quadruple_zeta": 3578.1}, "triple_over_quadruple_in_%": 0.0}, {"distance_Å": 0.6, "r²SCAN_eV": {"double_zeta": 283.3, "triple_zeta": 281.9, "quadruple_zeta": 281.8}, "triple_over_quadruple_in_%": 0.0}, {"distance_Å": 1.1, "r²SCAN_eV": {"double_zeta": 30.03, "triple_zeta": 29.86, "quadruple_zeta": 29.85}, "triple_over_quadruple_in_%": 0.0}, {"distance_Å": 1.8, "r²SCAN_eV": {"double_zeta": 3.598, "triple_zeta": 3.574, "quadruple_zeta": 3.574}, "triple_over_quadruple_in_%": 0.0}], "against_VASP": {"about": "How close VASP's PAW files can come. These are other runs than those above: r²SCAN without spin and with Fermi smearing of 0.3 eV, for the pair and its atoms, so that both codes treat spin and occupations alike. The values are free energies. VASP had its PBE-made files, a cubic box of 11 Å and the stated cutoff. Its error is against PySCF with all electrons, and includes those of its frozen cores, its overlapping spheres, its cutoff and its box, and that of PySCF's basis. The box's reached 3.5% in tests with Cs, at 3 eV. VASP's error is given as a percentage only where the all-electron repulsion is over 3 eV. A null is a run that didn't converge or finish, as VASP's may not where its spheres overlap far.", "values": [{"distance_Å": 0.6, "all_electrons_eV": 282.0, "VASP_eV": {"Mg and Al at 400 eV": 58.36, "Mg_pv and Al at 500 eV": 79.07, "Mg_sv_GW and Al_sv_GW at 900 eV": null}, "error_in_%": {"Mg and Al at 400 eV": -79.3, "Mg_pv and Al at 500 eV": -72.0}}, {"distance_Å": 0.7, "all_electrons_eV": 165.8, "VASP_eV": {"Mg and Al at 400 eV": 48.19, "Mg_pv and Al at 500 eV": 53.49, "Mg_sv_GW and Al_sv_GW at 900 eV": null}, "error_in_%": {"Mg and Al at 400 eV": -70.9, "Mg_pv and Al at 500 eV": -67.7}}, {"distance_Å": 0.8, "all_electrons_eV": 100.9, "VASP_eV": {"Mg and Al at 400 eV": 41.17, "Mg_pv and Al at 500 eV": 42.12, "Mg_sv_GW and Al_sv_GW at 900 eV": null}, "error_in_%": {"Mg and Al at 400 eV": -59.2, "Mg_pv and Al at 500 eV": -58.2}}, {"distance_Å": 0.9, "all_electrons_eV": 64.41, "VASP_eV": {"Mg and Al at 400 eV": 34.92, "Mg_pv and Al at 500 eV": 36.24, "Mg_sv_GW and Al_sv_GW at 900 eV": 35.42}, "error_in_%": {"Mg and Al at 400 eV": -45.8, "Mg_pv and Al at 500 eV": -43.7, "Mg_sv_GW and Al_sv_GW at 900 eV": -45.0}}, {"distance_Å": 1.0, "all_electrons_eV": 43.3, "VASP_eV": {"Mg and Al at 400 eV": 29.15, "Mg_pv and Al at 500 eV": 31.42, "Mg_sv_GW and Al_sv_GW at 900 eV": 37.8}, "error_in_%": {"Mg and Al at 400 eV": -32.7, "Mg_pv and Al at 500 eV": -27.4, "Mg_sv_GW and Al_sv_GW at 900 eV": -12.7}}, {"distance_Å": 1.1, "all_electrons_eV": 30.53, "VASP_eV": {"Mg and Al at 400 eV": 23.99, "Mg_pv and Al at 500 eV": 26.39, "Mg_sv_GW and Al_sv_GW at 900 eV": 30.77}, "error_in_%": {"Mg and Al at 400 eV": -21.4, "Mg_pv and Al at 500 eV": -13.6, "Mg_sv_GW and Al_sv_GW at 900 eV": 0.8}}, {"distance_Å": 1.2, "all_electrons_eV": 22.38, "VASP_eV": {"Mg and Al at 400 eV": 19.51, "Mg_pv and Al at 500 eV": 21.34, "Mg_sv_GW and Al_sv_GW at 900 eV": 22.82}, "error_in_%": {"Mg and Al at 400 eV": -12.8, "Mg_pv and Al at 500 eV": -4.6, "Mg_sv_GW and Al_sv_GW at 900 eV": 2.0}}, {"distance_Å": 1.3, "all_electrons_eV": 16.85, "VASP_eV": {"Mg and Al at 400 eV": 15.67, "Mg_pv and Al at 500 eV": 16.77, "Mg_sv_GW and Al_sv_GW at 900 eV": 17.03}, "error_in_%": {"Mg and Al at 400 eV": -7.0, "Mg_pv and Al at 500 eV": -0.4, "Mg_sv_GW and Al_sv_GW at 900 eV": 1.1}}, {"distance_Å": 1.4, "all_electrons_eV": 12.86, "VASP_eV": {"Mg and Al at 400 eV": 12.41, "Mg_pv and Al at 500 eV": 12.94, "Mg_sv_GW and Al_sv_GW at 900 eV": 12.91}, "error_in_%": {"Mg and Al at 400 eV": -3.4, "Mg_pv and Al at 500 eV": 0.7, "Mg_sv_GW and Al_sv_GW at 900 eV": 0.5}}, {"distance_Å": 1.5, "all_electrons_eV": 9.82, "VASP_eV": {"Mg and Al at 400 eV": 9.677, "Mg_pv and Al at 500 eV": 9.878, "Mg_sv_GW and Al_sv_GW at 900 eV": 9.837}, "error_in_%": {"Mg and Al at 400 eV": -1.5, "Mg_pv and Al at 500 eV": 0.6, "Mg_sv_GW and Al_sv_GW at 900 eV": 0.2}}, {"distance_Å": 1.6, "all_electrons_eV": 7.431, "VASP_eV": {"Mg and Al at 400 eV": 7.399, "Mg_pv and Al at 500 eV": 7.46, "Mg_sv_GW and Al_sv_GW at 900 eV": 7.435}, "error_in_%": {"Mg and Al at 400 eV": -0.4, "Mg_pv and Al at 500 eV": 0.4, "Mg_sv_GW and Al_sv_GW at 900 eV": 0.1}}, {"distance_Å": 1.8, "all_electrons_eV": 3.991, "VASP_eV": {"Mg and Al at 400 eV": 4.001, "Mg_pv and Al at 500 eV": 4.001, "Mg_sv_GW and Al_sv_GW at 900 eV": 3.987}, "error_in_%": {"Mg and Al at 400 eV": 0.3, "Mg_pv and Al at 500 eV": 0.3, "Mg_sv_GW and Al_sv_GW at 900 eV": -0.1}}]}, "run_times": ["a free atom's levels in PySCF, in r²SCAN and then Hartree–Fock, to choose its frozen core, 2 runs (1 atoms): 2 s each on 16 vCPUs (AMD EPYC).", "all-electron runs of a free atom in PySCF: a search of its configurations in r²SCAN, and then LDA, PBE0, ωB97M-V, Hartree–Fock, MP2 and CCSD(T), 2 runs (1 atoms): 30 to 51 s each on 16 vCPUs (AMD EPYC).", "all-electron runs of the pair at each distance in PySCF: a search of its configurations in r²SCAN, and then LDA, PBE0, ωB97M-V, Hartree–Fock, MP2 and CCSD(T) (2 atoms): 715 s on 16 vCPUs (AMD EPYC).", "a search of the pair's configurations, in all-electron Hartree–Fock in PySCF (2 atoms): 91 s on 16 vCPUs (AMD EPYC).", "all-electron r²SCAN single points without spin in PySCF, of the pair and its atoms (2 atoms): 15 s on 16 vCPUs (AMD EPYC)."]}